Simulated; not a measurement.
{"formula": "ZrNb2Sb", "space_group": "Cmcm", "property": "relaxed structure and formation energy", "method": {"name": "r²SCAN", "program": "dft", "known_error": "On compounds other than oxides and halides in our tests, it missed measured formation enthalpies by 0.06 eV per atom and volumes by 1.6% on average. Its competing phases and elements may have used one too. Put on one zero, their energies agreed within 0.13 meV per atom in nine of ten, but about one magnetic run in fifty ended in another state."}, "notes": ["A learned potential took the relaxation's first steps, and DFT finished it. No distortion of lower symmetry was looked for, except any that an order of spins or orbitals brings, so the crystal may be unstable against one.", "The values with spin–orbit coupling rest on a further run, with no atom moved. All the others leave it out.", "The hull is built from a list of measured and predicted phases of these elements, in the same method. Most of those were relaxed by a learned potential and then loosely by DFT, which in a few left the potential's cell as it was.", "In our tests the cohesive energies of 22 transition metals missed by 0.4 eV per atom on average, and a compound carries its elements' errors in proportion.", "The states at the Fermi level are averaged over about 0.1 eV.", "A label such as Nb1 counts that element's sites, in the structure's order.", "The formation energy is relative to ω-Zr (lower in r²SCAN than its usual form), bcc Nb and rhombohedral Sb."], "values": {"formation_energy_eV_per_atom": -0.446, "energy_above_hull_meV_per_atom": 24, "cohesive_energy_eV_per_atom": 5.72, "band_gap_eV": 0.0, "states_at_fermi_level_per_eV_per_atom": 0.55, "unenhanced_sommerfeld_coefficient_mJ_per_K2_per_mol_of_atoms": 1.3, "density_g_per_cm3": 8.13, "volume_Å3_per_atom": 20.36, "magnetic_order": "none", "formation_energy_with_spin_orbit_eV_per_atom": -0.447, "band_gap_with_spin_orbit_eV": 0.0, "states_at_fermi_level_with_spin_orbit_per_eV_per_atom": 0.56, "dimensions_of_bonding": 3, "is_polar": false, "nearest_neighbours_Å": {"Nb–Sb": 2.83, "Nb–Nb": 2.85, "Zr–Sb": 2.93}, "neighbours": {"Zr": "5 Sb (4 at 2.93 and 1 at 2.95 Å), 4 Nb (2 at 3.31 and 2 at 3.59 Å) and 6 Zr at 3.64 Å", "Nb1": "2 Sb at 2.83 Å, 8 Nb (4 at 2.85, 2 at 2.91 and 2 at 3.21 Å) and 2 Zr at 3.59 Å", "Nb2": "8 Nb (4 at 2.85, 2 at 3.03 and 2 at 3.21 Å), 2 Sb at 3.02 Å and 2 Zr at 3.31 Å", "Sb": "4 Nb (2 at 2.83 and 2 at 3.02 Å) and 5 Zr (4 at 2.93 and 1 at 2.95 Å)"}, "shortest_distances_of_other_pairs_Å": {"Sb–Sb": 3.64}, "lowest_mixture_of_other_formulas": [{"formula": "ZrNbSb", "space_group": "I4/mmm", "share_of_atoms": 0.75, "formation_energy_eV_per_atom": -0.627, "structure_is_from": "our own calculations"}, {"formula": "Nb", "share_of_atoms": 0.25}], "energy_above_that_mixture_meV_per_atom": 24}, "structure": {"cell": {"a": 4.375, "b": 20.443, "c": 3.642}, "sites": [["Zr", "4c", 0, 0.1945, 0.25], ["Nb", "4c", 0, 0.5554, 0.25], ["Nb", "4c", 0, 0.9406, 0.25], ["Sb", "4c", 0, 0.3387, 0.25]], "relaxed_in": "r²SCAN", "before_relaxation": {"source": "a calculated one from the Alexandria database", "space_group": "Cmcm", "cell": {"a": 4.456, "b": 20.394, "c": 3.612}, "sites": [["Zr", "4c", 0, 0.1935, 0.25], ["Nb", "4c", 0, 0.5548, 0.25], ["Nb", "4c", 0, 0.9408, 0.25], ["Sb", "4c", 0, 0.3381, 0.25]]}}, "notes_on_the_results": {"notes": ["Another structure of this formula, one built by analogy with a form of ZrTi₂Sb, in space group Cmcm too, with much the same sites, lies 19 meV per atom below the crystal. That structure has a formation energy of −0.466 eV per atom and 20.3 Å³ per atom, and is listed with 8 atoms in its primitive cell. On its own mesh of k-points, that structure's gap is zero in r²SCAN.", "The relaxed crystal is itself among the listed phases, one from Alexandria.", "No lower state came from starting with parallel or opposed spins."]}, "run_times": {"relaxation_and_ground_state": ["The learned potential PET-MAD, first guess at the structure, which DFT may not use (8 atoms): 16 s on 4 vCPUs (Intel Xeon).", "r²SCAN single point, 10 runs (8 atoms): from 11 s (192 k-points, light settings) to 28 s (192 k-points, spin-polarised, light settings) on 4 vCPUs (AMD EPYC), summing to 3.0 min.", "r²SCAN single point, 2 runs (16 atoms, spin-polarised, light settings): 20 s (96 k-points) and 21 s (135 k-points) on 16 vCPUs (AMD EPYC).", "r²SCAN relaxation (8 atoms, 270 k-points, 7 steps): 13 s on 16 vCPUs (AMD EPYC).", "r²SCAN single point with band energies (8 atoms, 288 k-points, bands at 262 k-points): 14 s on 16 vCPUs (AMD EPYC).", "r²SCAN single point with density of states (8 atoms, 140 k-points, 1,120-point k-mesh for the density of states): 11 s on 16 vCPUs (AMD EPYC).", "r²SCAN+SOC single point with density of states (8 atoms, 140 k-points, 1,120-point k-mesh for the density of states): 29 s on 16 vCPUs (AMD EPYC).", "Together these used 42 vCPU-minutes."]}}